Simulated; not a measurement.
{"formula": "LiHoPtSn", "space_group": "F-43m", "property": "Mössbauer parameters", "of": {"nucleus": "119Sn"}, "method": {"name": "r²SCAN", "program": "our DFT code", "known_error": "In our tests its isomer shifts missed 27 measured ones by 0.12 mm/s on average, and its splittings were typically a quarter off, and too large for tin(II)."}, "notes": ["The parameters are for atoms at rest. Velocities are for the γ ray of 23.87 keV.", "The isomer shift is against CaSnO₃ or SnO₂, from the density at the nucleus by a straight line that is fitted to the measured shifts of 27 sites. How well it ranks similar crystals hasn't been tested. Any hyperfine field from the 4f moments of Ho is left out.", "The values leave out spin–orbit coupling.", "The remaining notes are on the crystal's structure and ground state.", "Ho is calculated as trivalent, with its 4f electrons held in the core, so their moment and levels are left out. Its PAW file is pslibrary's, regenerated with an added f projector that was set by agreement with VASP.", "In an intermetallic compound, boride, carbide or silicide of a transition metal, the gap in r²SCAN can be too wide as well as too narrow.", "The ground state's values with spin–orbit coupling are our DFT code's without it, plus the changes that VASP finds in r²SCAN, since our DFT code can't add it with our PAW files that hold 4f electrons in the core."], "structure": {"cell": {"a": 6.665}, "sites": [["Li", "4a", 0, 0, 0], ["Ho", "4c", 0.25, 0.25, 0.25], ["Pt", "4b", 0.5, 0.5, 0.5], ["Sn", "4d", 0.75, 0.75, 0.75]], "relaxed_in": "r²SCAN", "starting_structure": "a calculated one from the Open Quantum Materials Database"}, "values": {"sites": {"Sn": {"isomer_shift_mm_per_s": 1.48, "quadrupole_splitting_mm_per_s": 0}}}, "ground_state": {"method": "r²SCAN", "program": "our DFT code", "energy_above_hull_meV_per_atom": 0, "magnetic_order_without_4f_moments": "none"}, "notes_on_the_results": {"notes": ["By Löwdin's projections, Sn's valence shell holds 1.32 s and 3.30 p electrons. These counts move charge from anions to cations, so they compare only between sites with like neighbours, and to about 0.03 electron. In a few test crystals an s electron was worth about +3.6 mm/s of shift, and a p electron −0.4."]}, "run_times": {"this_property": ["Our DFT code, r²SCAN single point with electric field gradients (4 atoms, 8×8×8 k-mesh): 9 s on 4 vCPUs (Intel Xeon).", "Our DFT code, r²SCAN single point (4 atoms, 8×8×8 k-mesh): 8 s on 4 vCPUs (Intel Xeon).", "Together these used 68 vCPU-seconds."]}}